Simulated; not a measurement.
{"formula": "Li3Ni4O8", "space_group": "C2/m", "property": "band gap", "method": {"name": "HSE06, without phonons or spin–orbit coupling", "program": "dft", "known_error": "In our tests on 44 magnetic insulators of 3d metals, HSE06 missed the measured gap, mostly an edge of absorption, by 0.7 eV on average, and was usually too wide."}, "notes": ["The least direct gap is taken within one spin.", "HSE06 can hold up moments and open a false gap in a compound that is really a metal, as many with one d electron or a mixed valence are.", "Coordinates of k are in the reciprocal axes of the conventional cell.", "The remaining notes are on the crystal's structure and ground state.", "r²SCAN+U can choose the wrong magnetic order, or give one to a crystal that really has none."], "values": {"band_gap_eV": 1.8, "gap_type": "between opposite spins", "valence_top_at": "Γ", "conduction_bottom_at": "zone-boundary point k = (0.5, 0.5, −0.5)", "least_direct_gap_eV": 2.26, "least_direct_gap_at": "zone-boundary point k = (0.5, 0.5, −0.5)", "sizes_of_the_largest_moments_within_atomic_spheres_μB": {"Ni": 0.89, "O": 0.14}}, "structure": {"cell": {"a": 10.103, "b": 5.538, "c": 5.751, "beta": 124.47}, "sites": [["Li", "2a", 0, 0, 0], ["Li", "4e", 0.25, 0.25, 0], ["Ni", "2c", 0, 0, 0.5], ["Ni", "2d", 0, 0.5, 0.5], ["Ni", "4f", 0.25, 0.25, 0.5], ["O", "4i", 0.2233, 0, 0.7044], ["O", "4i", 0.2475, 0, 0.2796], ["O", "8j", 0.001, 0.2469, 0.7202]], "relaxed_in": "r²SCAN+U (U = 2.4 eV on Ni)", "starting_structure": "a calculated one from the Materials Project"}, "ground_state": {"method": "r²SCAN+U", "program": "dft", "energy_above_hull_meV_per_atom": 18, "band_gap_eV": 0.33, "magnetic_order": "ferrimagnetic"}, "notes_on_the_results": {"notes": ["The valence top is in the minority spin, and the conduction bottom in the other."]}, "run_times": {"this_property": ["HSE06 single point with band energies (15 atoms, 48 k-points, bands at 4 k-points, spin-polarised): 49 s on 16 vCPUs (Intel Xeon)."]}}